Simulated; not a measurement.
{"formula": "MoPt3", "space_group": "Pmmn", "property": "plasma frequency and Fermi velocity", "method": {"name": "r²SCAN", "program": "The DFT code and BoltzTraP2 26.3.1", "known_error": "In our tests on 28 metals, its plasma frequencies missed the measured ones by 13% in the median and were mostly too high, most of all in the magnets Fe and FeSn, at 1.7 and 2.6 times the measured."}, "notes": ["BoltzTraP2 interpolated the bands from 720 irreducible k-points. The sums over the Fermi surface are at 300 K, without spin–orbit coupling. The plasma frequency is Drude's, unscreened. All electrons are taken to have one mean free path λ, which isn't calculated. Correlations that make electrons heavier are left out."], "caution": "The crystal's structure or ground state is in some doubt; see the notes after the results.", "structure": {"origin_choice": 2, "cell": {"a": 4.566, "b": 5.484, "c": 4.854}, "sites": [["Mo", "2a", 0.25, 0.25, 0.1617], ["Pt", "2b", 0.25, 0.75, 0.1482], ["Pt", "4e", 0.25, 0.5006, 0.662]], "relaxed_in": "r²SCAN", "starting_structure": "a calculated one from the Alexandria database"}, "values": {"plasma_frequency_eV": 3.88, "rms_fermi_velocity_1e5_m_per_s": 3.54, "resistivity_times_mean_free_path_1e-16_ohm_m2": 12.8, "lowest_plasma_frequency_eV": 2.02, "highest_plasma_frequency_eV": 5.61, "resistivity_times_mean_free_path_along_best_axis_1e-16_ohm_m2": 6.22, "resistivity_times_mean_free_path_along_worst_axis_1e-16_ohm_m2": 46.6}, "ground_state": {"method": "r²SCAN", "program": "dft", "energy_above_hull_meV_per_atom": 18, "magnetic_order": "none"}, "notes_on_the_results": {"notes": ["The plasma frequency is 5.61 eV along b, 3.09 along a and 2.02 along c, with a root mean square of 3.88. On their own k-mesh, these sums have 0.70 states per eV and atom at the Fermi level.", "The resistivity times λ is 6.22 × 10⁻¹⁶ Ω m² along b, 19.3 along a and 46.6 along c, with a harmonic mean of 12.8.", "The remaining notes are on the crystal's structure and ground state.", "Learned potentials relaxed some other structures of this formula and put them higher, and DFT didn't calculate them, so one may still be lower."]}, "run_times": {"this_property": ["r²SCAN single point with band energies (8 atoms, 360 k-points, bands at 112 k-points): 18 s on 4 vCPUs (AMD EPYC).", "r²SCAN single point with band energies, 4 runs (8 atoms, 360 k-points): from 9 s (bands at 288 k-points) to 15 s (bands at 320 k-points) on 16 vCPUs (AMD EPYC), summing to 51 s.", "BoltzTraP2, band interpolation and Boltzmann transport, 3 runs (8 atoms, 5 bands): from 3 s (112 irreducible k-points) to 5 s (720 irreducible k-points) on 4 vCPUs (AMD EPYC), summing to 12 s.", "Together these used 16 vCPU-minutes."]}}